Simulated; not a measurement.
{"formula": "Zr2CoBi", "space_group": "P2_1/m", "property": "altermagnetism and spin splitting", "method": {"name": "r²SCAN", "program": "dft", "known_error": "Its classing of a given order agreed with a second analysis for all 137 antiferromagnets in our tests, so it is as sure as the calculated order and structure."}, "notes": ["The values leave out spin–orbit coupling.", "The remaining notes are on the crystal's structure and ground state.", "r²SCAN puts the magnetic metals Cr, Fe and Co too low in energy beside many of their compounds, so one that has been made can seem unstable, most of all where that element is among its competing phases.", "A non-collinear magnetic order, of which none was calculated, may be lower."], "caution": "The crystal's structure or ground state is in some doubt; see the notes after the results.", "values": {"is_altermagnet": false, "largest_spin_moment_within_a_sphere_μB": 1.19}, "structure": {"cell": {"a": 5.82, "b": 3.831, "c": 7.867, "beta": 107.05}, "sites": [["Zr", "2e", 0.1572, 0.25, 0.4009], ["Zr", "2e", 0.7694, 0.25, 0.9509], ["Co", "2e", 0.1014, 0.25, 0.7904], ["Bi", "2e", 0.6081, 0.25, 0.2888]], "relaxed_in": "r²SCAN", "starting_structure": "a calculated one from the Alexandria database"}, "ground_state": {"method": "r²SCAN", "program": "dft", "energy_above_hull_meV_per_atom": 74, "magnetic_order": "antiferromagnetic"}, "notes_on_the_results": {"notes": ["In the calculated order, spins are opposed in all of the Co–Co pairs at 3.83 Å and in half at 4.27 Å. The real crystal's pattern can be another.", "It isn't an altermagnet, since a translation takes one spin's atoms to the other's, which makes the two spins' bands the same at every k-point. None of the orders that were searched is one.", "The remaining notes are on the crystal's structure and ground state.", "Only some starts reach its moments, and DFT often gives such a metal moments that the real one lacks, so this one's may not be real."]}}